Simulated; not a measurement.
{"title": "On bare MgO(100), one Mg atom takes 1 acac", "sort": "removal by an acid", "process": "A model of a step in thermal atomic layer etching. Materials and reagents are varied systematically, so this pair needn't be a known or workable etch.", "surface": "bare MgO(100). The reacting atom is one of the top Mg atoms, chosen for its low coordination. It starts with 5 O as neighbours.", "notation": "Each energy is that of its equation's right side less the left, so it's negative where energy is released. What isn't in square brackets is a gas. acac is acetylacetonate.", "series": [{"series": "On oxides, a metal atom takes 1 acac", "what_changes": "the surface", "here": "bare MgO(100)"}, {"series": "On the (100) face of a rock-salt oxide, a metal atom takes 1 acac", "what_changes": "the compound", "here": "MgO"}, {"series": "On bare MgO(100), one Mg atom takes 1 of an anionic ligand", "what_changes": "the ligand", "here": "acac"}, {"series": "On bare MgO(100), one Mg atom takes one acac after another", "what_changes": "their number", "here": 1}], "method": {"slab": "The slab was cut from the bulk crystal, with 3 planes, of which the lowest is held. Its back is bare and relaxed. For this record DFT relaxed all but the 32 held atoms of the slab's 96 (Mg₄₈O₄₈), in a periodic cell of 11.87 by 11.87 Å at 90° (1.41 nm²) that is 25 Å high.", "dft": "Plane-wave PAW DFT in our DFT code, with a cutoff of 570 eV (around which the plane waves fade out), the Γ point alone, Gaussian smearing of 0.02 eV and a dipole correction. Each gas is one molecule in a box, at the same cutoff. Structures were converged on r²SCAN+rVV10's own forces, to 0.03 eV/Å unless a doubt says otherwise, by our optimiser, in which a learned potential only chooses the next point. Each energy is then a single point with a search for lower electronic states, magnetic ones included. The values in HSE06-D3(BJ), rev-vdW-DF2, RPBE and ωB97M-V are such single points on r²SCAN+rVV10's structures, and not those methods' own minima or saddles. RPBE has no dispersion term, so can put a state that dispersion binds, as it does a large adsorbed molecule, far too high.", "search": "Each changed surface was searched with the potential PET-MAD-S 1.6, learned from r²SCAN without spin, with D3(BJ) added, in 432 relaxations from random starts, short hot dynamics, ligands placed anew, hops of anions and hops of protons. Only forms in which every ligand is whole and bonded to the reacting atom, and no other metal atom has moved by over 1.6 Å, were counted. Those counts include a deeper search, from new starts and with more moves of anions, for the surface with 1 acac on its Mg atom and 1 H on its O atoms. Molecules' shapes and spins were searched with the learned potential OrbMol-v2. DFT relaxed the lowest one or few of each, and its own lowest is given. A lower form may exist."}, "known_errors": ["This sort missed our check against whether acetylacetone etches oxide powders continuously, a little or not at all, which tests only an order. Over 9 cases, the energy of an atom's whole removal from one flat face in r²SCAN+rVV10 put 7 of 20 like pairs (35%) in the measured order, where the mark was 75% and chance gives 50%. So these energies alone don't tell which oxides an acid etches. No other acid was tested. Split afterwards, 4 of 6 pairs of one valence were right, but only 3 of the other 14. The likely reason is that these energies lack the entropy of the gas that is used up, and so favour a metal that takes more ligands.", "A search with twice the effort and another seed led DFT to a form of one of the changed surfaces over 0.1 eV lower in 11 of 46 repeated cases (by up to 1.33 eV). Those repeats were made without any deeper search. On halides, slabs with 1.5 to 2.1 times the atoms changed 12 cases' energies by 0.076 eV on average (2.1% of their mean size), and by at most 0.22. VASP, on the same structures and where it found the same total moments, changed 26 cases' energies by 0.035 eV on average (1.3% of their mean size), and by at most 0.18. A finer k-mesh changed 24 cases' energies by 0.007 eV on average (0.2% of their mean size), and by at most 0.08.", "With two or more ligands on the atom, one search alone can miss a far lower form. ", "Molecules and crystals passed our check of the changes between like cases, against measured or tabulated enthalpies, which include the vibrations that these energies lack. r²SCAN+rVV10's mean errors, with their shares of the enthalpies' mean size, were 0.17 eV (5%) for 19 sublimations of halides, 0.10 eV (9%) for 13 gaseous dimers and adducts, 0.31 eV (33%) for 9 gas reactions that each exchange two to four F for Cl (half of it from InF₃ alone) and 0.33 eV (35%) for 4 reactions that form gaseous acetylacetonates. In the first two groups its values mostly lie above the enthalpies. On r²SCAN+rVV10's structures the four shares were 4, 8, 50 and 52% in HSE06-D3(BJ); 11, 10, 39 and 46% in rev-vdW-DF2; 43, 42, 41 and 53% in RPBE; 4, 5, 35 and 24% in ωB97M-V.", "Energies are electronic ones, extrapolated to no smearing, with no zero-point, thermal or entropy terms and no spin–orbit coupling. They hold for this slab and coverage, and the slab's size wasn't varied for this case.", "These are differences between minima. No barrier was calculated, nor any decomposition of the ligands, and each gas is the one written molecule, though some would condense or form larger ones."], "values": [{"quantity": "energy to take up the last ligand from its acid", "definition": "[the starting surface] + Hacac → [the surface with 1 acac on its Mg atom and 1 H on its O atoms]", "eV": {"r²SCAN+rVV10": -1.45, "HSE06-D3(BJ)": -1.59, "rev-vdW-DF2": -1.14, "RPBE": -0.27, "ωB97M-V": -1.48}, "agreement": "The 4 methods with dispersion agree on the sign, and span 0.45 eV, or 31% of r²SCAN+rVV10's value. RPBE, without dispersion, has the same sign as r²SCAN+rVV10."}], "states": {"about": "All of these are r²SCAN+rVV10's, unless a key names another method. An atom's number is its place in the cell, and a bonded neighbour is any atom within about 1.3 times the sum of the covalent radii. A slab's gap and edges are those of the whole thin slab at its k-points, surface states and underside included, so they aren't the material's own. The dipole is the whole cell's, and is positive where its positive end is on top. Numbers differ from state to state. Positions are those of the reacting atom, its ligands and their bonded neighbours, or of the atoms around a vacancy, with the vacuum along +z.", "each": [{"state": "the starting surface", "formula": "Mg₄₈O₄₈", "bonded_neighbours_Å": {"Mg74": "O58 2.08, O90 2.10, O89 2.10, O85 2.10, O86 2.10"}, "bonds_that_tie_it_to_the_surface_Å": {"Mg74": [2.08, 2.1, 2.1, 2.1, 2.1]}, "bader_charges_e": {"Mg74": 1.74}, "gap_eV": {"r²SCAN+rVV10": 4.09, "HSE06-D3(BJ)": 4.89}, "band_edges_from_the_vacuum_eV": {"r²SCAN+rVV10": {"highest_filled": -5.45, "lowest_empty": -1.36}, "HSE06-D3(BJ)": {"highest_filled": -6.1, "lowest_empty": -1.22}}, "dipole_e_Å": 0.0, "positions_Å": "O58 5.91 2.96 8.12; Mg74 5.91 2.96 10.20; O85 4.43 1.48 10.24; O86 4.43 4.44 10.24; O89 7.40 1.48 10.24; O90 7.40 4.44 10.24"}, {"state": "the surface with 1 acac on its Mg atom and 1 H on its O atoms", "formula": "Mg₄₈C₅H₈O₅₀", "other_starts_relaxed_by_dft_lie_higher_by_eV": [0.26], "bonded_neighbours_Å": {"Mg74": "O90 2.03, O104 2.03, O86 2.12, O89 2.13, O58 2.20, O85 2.29", "H97": "O85 0.98"}, "bonds_that_tie_it_to_the_surface_Å": {"Mg74": [2.03, 2.12, 2.13, 2.2, 2.29]}, "ligands'_bonds_to_metal_atoms_Å": ["acac: O98–Mg73 2.03, O104–Mg74 2.03"], "rise_from_its_starting_place_Å": 0.15, "bader_charges_e": {"Mg74": 1.75, "O98": -1.32, "O104": -1.32, "sum over the ligands": -0.92}, "gap_eV": {"r²SCAN+rVV10": 3.71, "HSE06-D3(BJ)": 4.58}, "band_edges_from_the_vacuum_eV": {"r²SCAN+rVV10": {"highest_filled": -5.35, "lowest_empty": -1.64}, "HSE06-D3(BJ)": {"highest_filled": -5.86, "lowest_empty": -1.29}}, "dipole_e_Å": -0.09, "positions_Å": "O58 5.90 2.95 8.16; Mg73 5.99 -0.10 10.36; Mg74 5.99 3.05 10.35; O85 4.34 1.47 10.41; O86 4.41 4.46 10.20; O89 7.42 1.48 10.21; O90 7.43 4.48 10.22; H97 4.63 1.49 11.35; O98 5.73 0.05 12.36; C99 6.53 0.22 13.33; C100 7.08 -1.03 13.97; C101 6.93 1.47 13.83; C102 6.52 2.71 13.31; C103 7.08 3.97 13.91; O104 5.71 2.86 12.35; H105 7.81 -0.83 14.75; H106 7.52 -1.65 13.19; H107 6.25 -1.60 14.39; H108 7.61 1.48 14.67; H109 7.63 4.51 13.12; H110 7.74 3.80 14.75; H111 6.26 4.62 14.21"}, {"state": "Hacac", "formula": "C₅H₈O₂", "bonded_neighbours_Å": {"H1": "O8 1.03"}, "bader_charges_e": {"H1": 0.65, "O8": -1.2}}]}, "run_times": ["r²SCAN+rVV10 relaxation in our DFT code, with the learned potential PET-MAD choosing the steps, 3 runs (96 to 111 atoms): 31 to 206 s each on 16 vCPUs (AMD EPYC, Intel Xeon).", "r²SCAN+rVV10 single point in our DFT code, with a search for lower electronic states, 3 runs (96 to 111 atoms): 44 to 123 s each on 16 vCPUs (AMD EPYC, Intel Xeon).", "search for low forms with the learned potential PET-MAD and D3(BJ), 4 runs (97 to 111 atoms): 1,052 to 2,133 s each on 16 vCPUs (AMD EPYC).", "search for low forms with the learned potential PET-MAD and D3(BJ) (96 atoms): 1,757 s on 32 vCPUs (AMD EPYC).", "rev-vdW-DF2 single point in our DFT code, with a search for lower electronic states, 2 runs (96 to 111 atoms): 24 to 45 s each on 16 vCPUs (AMD EPYC).", "RPBE single point in our DFT code, with a search for lower electronic states, 2 runs (96 to 111 atoms): 19 to 68 s each on 16 vCPUs (AMD EPYC, Intel Xeon).", "HSE06-D3(BJ) single point in our DFT code, with a search for lower electronic states (96 atoms): 13 s on one H100.", "ωB97M-V single point in our DFT code, with a search for lower electronic states (96 atoms): 21 s on one H200.", "HSE06-D3(BJ) single point in our DFT code, with a search for lower electronic states (111 atoms): 513 s on 16 vCPUs (Intel Xeon).", "ωB97M-V single point in our DFT code, with a search for lower electronic states (111 atoms): 625 s on 16 vCPUs (AMD EPYC).", "search for a molecule's low forms with the learned potential OrbMol-v2 (15 atoms): 105 s on 8 vCPUs (AMD EPYC).", "r²SCAN+rVV10 relaxation of a molecule in our DFT code, with the learned potential OrbMol-v2 choosing the steps (15 atoms): 28 s on 16 vCPUs (AMD EPYC).", "r²SCAN+rVV10 single point of a molecule in our DFT code, with a search for lower electronic states (15 atoms): 48 s on 8 vCPUs (AMD EPYC).", "rev-vdW-DF2 single point of a molecule in our DFT code, with a search for lower electronic states (15 atoms): 30 s on 8 vCPUs (AMD EPYC).", "RPBE single point of a molecule in our DFT code, with a search for lower electronic states (15 atoms): 18 s on 8 vCPUs (AMD EPYC).", "HSE06-D3(BJ) single point of a molecule in our DFT code, with a search for lower electronic states (15 atoms): 13 s on one H200.", "ωB97M-V single point of a molecule in our DFT code, with a search for lower electronic states (15 atoms): 21 s on one H200."]}